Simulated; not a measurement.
{"formula": "Ca5Al2P6", "space_group": "Pbam", "property": "phonon spectrum", "method": {"name": "harmonic phonons by finite displacements in r²SCAN", "program": "The DFT code for the forces and phonopy 4.13 for the interpolation, with our own scripts for the force constants and sums", "known_error": "In our tests of r²SCAN on insulators without moments, the highest optical frequency at Γ, without any longitudinal shift, was typically 1.3% from the measured one (91 crystals) and the entropy at 298 K 1.2% (62), with nine in ten within about 6 and 4%, but one soft polar mode was 30% too low."}, "notes": ["The force constants are from frozen waves at 8 distinct wavevectors, on a superlattice that is at least 8 Å across.", "The LO–TO splitting is from Born charges and ε∞ found by perturbation theory with r²SCAN.", "On a superlattice under 10 Å across the displacements may be off by 5% or more, since it has few of the long waves on which they rest.", "The sums over the modes are given whether or not the crystal survives to each temperature, and leave out anharmonicity and thermal expansion.", "An instability between the calculated wavevectors could be missed, as could a weak one to a uniform strain.", "The Debye temperature is that of a Debye spectrum with the same mean frequency, and can lie far from the usual one, which rests on the sound waves.", "The dispersion's lines are in the reciprocal axes of the conventional cell, and run from Γ up to the wave that doubles the primitive cell. A point with * is interpolated, which is least sure for the lowest branches, and can make a real mode imaginary. At ζ = 0 the longitudinal modes have their shift for that direction. On a superlattice under 10 Å across, a low mode with * can be off by half or more, as one was in our test of HfVGe.", "Wavevectors q are in the reciprocal axes of the conventional cell."], "values": {"has_imaginary_modes": false, "highest_frequency_cm-1": 448, "optical_frequencies_at_gamma_cm-1": [86, 88, 89, 92, 95, 103, 105, 108, 110, 124, 125, 132, 134, 135, 144, 149, 151, 151, 154, 161, 161, 164, 166, 167, 170, 171, 174, 178, 178, 179, 181, 182, 194, 198, 199, 201, 204, 206, 208, 209, 220, 227, 231, 232, 236, 236, 245, 246, 247, 248, 250, 254, 257, 270, 271, 271, 283, 289, 292, 303, 310, 328, 332, 341, 348, 383, 383, 383, 385, 405, 406, 408, 415, 417, 448], "frequencies_at_zone_boundary_cm-1": {"q = (0, 1/2, 0)": [50, 50, 52, 52, 85, 85, 96, 96, 107, 107, 113, 113, 118, 118, 121, 121, 139, 139, 146, 146, 153, 153, 153, 153, 167, 167, 167, 167, 175, 175, 181, 181, 191, 191, 195, 195, 203, 203, 204, 204, 208, 208, 209, 209, 230, 230, 240, 240, 245, 245, 246, 246, 249, 249, 261, 261, 272, 272, 279, 279, 294, 294, 307, 307, 328, 328, 346, 346, 383, 383, 384, 384, 405, 405, 411, 411, 440, 440], "q = (1/2, 0, 0)": [56, 56, 59, 59, 89, 89, 104, 104, 108, 108, 112, 112, 121, 121, 128, 128, 132, 132, 149, 149, 153, 153, 154, 154, 162, 162, 165, 165, 172, 172, 174, 174, 180, 180, 185, 185, 204, 204, 204, 204, 208, 208, 218, 218, 225, 225, 240, 240, 246, 246, 249, 249, 250, 250, 258, 258, 268, 268, 276, 276, 304, 304, 316, 316, 332, 332, 346, 346, 383, 383, 384, 384, 406, 406, 415, 415, 436, 436], "q = (1/2, 1/2, 0)": [71, 71, 71, 71, 81, 81, 89, 89, 108, 108, 115, 115, 128, 128, 131, 131, 132, 132, 140, 140, 143, 143, 157, 157, 165, 165, 165, 165, 166, 166, 171, 171, 181, 181, 191, 191, 201, 201, 204, 204, 216, 216, 225, 225, 226, 226, 245, 245, 245, 245, 246, 246, 248, 248, 260, 260, 267, 267, 278, 278, 297, 297, 313, 313, 330, 330, 346, 346, 383, 383, 384, 384, 405, 405, 421, 421, 431, 431], "q = (1/2, 1/2, 1/2)": [104, 104, 122, 122, 122, 122, 125, 125, 136, 136, 151, 151, 157, 157, 160, 160, 164, 164, 169, 169, 170, 170, 173, 173, 179, 179, 186, 186, 192, 192, 197, 197, 203, 203, 210, 210, 221, 221, 222, 222, 228, 228, 228, 228, 236, 236, 243, 243, 247, 247, 254, 254, 255, 255, 266, 266, 270, 270, 273, 273, 298, 298, 302, 302, 329, 329, 335, 335, 378, 378, 383, 383, 391, 391, 392, 392, 401, 401], "q = (0, 0, 1/2)": [107, 111, 113, 119, 119, 122, 129, 132, 137, 139, 141, 144, 147, 152, 153, 158, 165, 166, 166, 169, 172, 178, 178, 178, 178, 186, 188, 189, 192, 194, 197, 205, 208, 208, 210, 213, 215, 218, 222, 223, 224, 225, 227, 232, 234, 236, 241, 243, 247, 248, 249, 251, 254, 254, 258, 259, 270, 276, 278, 282, 296, 298, 301, 303, 328, 329, 334, 337, 375, 376, 384, 386, 388, 391, 392, 394, 401, 403], "q = (1/2, 0, 1/2)": [108, 108, 113, 113, 121, 121, 137, 137, 141, 141, 151, 151, 156, 156, 158, 158, 161, 161, 165, 165, 166, 166, 173, 173, 183, 183, 189, 189, 194, 194, 196, 196, 202, 202, 212, 212, 218, 218, 221, 221, 224, 224, 233, 233, 240, 240, 241, 241, 247, 247, 253, 253, 257, 257, 269, 269, 269, 269, 270, 270, 299, 299, 302, 302, 329, 329, 335, 335, 380, 380, 382, 382, 389, 389, 393, 393, 401, 401], "q = (0, 1/2, 1/2)": [108, 108, 113, 113, 119, 119, 134, 134, 142, 142, 147, 147, 148, 148, 152, 152, 159, 159, 173, 173, 174, 174, 179, 179, 185, 185, 185, 185, 196, 196, 198, 198, 205, 205, 212, 212, 213, 213, 223, 223, 226, 226, 231, 231, 238, 238, 241, 241, 242, 242, 255, 255, 256, 256, 257, 257, 272, 272, 280, 280, 298, 298, 301, 301, 328, 328, 336, 336, 375, 375, 386, 386, 390, 390, 393, 393, 401, 401]}, "dispersion_cm-1": {"(ζ, 0, 0)": {"ζ = 0": [0, 0, 0, 86, 88, 89, 92, 95, 103, 105, 108, 110, 124, 125, 132, 134, 135, 144, 149, 151, 151, 154, 161, 161, 164, 166, 168, 170, 171, 175, 178, 178, 179, 182, 182, 194, 198, 199, 201, 205, 206, 208, 214, 226, 227, 232, 236, 236, 237, 245, 246, 247, 248, 250, 254, 267, 270, 271, 271, 287, 289, 303, 310, 323, 328, 339, 341, 348, 383, 383, 383, 385, 405, 408, 415, 417, 426, 448], "ζ = 1/4*": [29, 30, 54, 78, 84, 87, 90, 100, 101, 105, 112, 120, 120, 124, 132, 137, 140, 140, 145, 150, 151, 154, 156, 158, 159, 164, 166, 167, 172, 174, 174, 176, 180, 181, 183, 186, 201, 202, 205, 206, 207, 215, 216, 218, 223, 232, 234, 240, 242, 245, 246, 248, 249, 250, 258, 262, 268, 274, 274, 276, 298, 305, 311, 321, 329, 336, 343, 348, 383, 383, 383, 384, 405, 408, 415, 416, 429, 444], "ζ = 1/2": [56, 56, 59, 59, 89, 89, 104, 104, 108, 108, 112, 112, 121, 121, 128, 128, 132, 132, 149, 149, 153, 153, 154, 154, 162, 162, 165, 165, 172, 172, 174, 174, 180, 180, 185, 185, 204, 204, 204, 204, 208, 208, 218, 218, 225, 225, 240, 240, 246, 246, 249, 249, 250, 250, 258, 258, 268, 268, 276, 276, 304, 304, 316, 316, 332, 332, 346, 346, 383, 383, 384, 384, 406, 406, 415, 415, 436, 436]}, "(0, ζ, 0)": {"ζ = 0": [0, 0, 0, 86, 88, 89, 92, 96, 103, 105, 108, 110, 124, 125, 132, 134, 135, 146, 149, 151, 151, 154, 161, 161, 164, 166, 167, 170, 171, 175, 178, 179, 181, 182, 186, 198, 198, 199, 202, 205, 207, 208, 209, 220, 227, 231, 236, 236, 245, 246, 247, 248, 250, 253, 257, 269, 270, 271, 276, 283, 289, 292, 303, 314, 331, 332, 341, 348, 383, 383, 383, 385, 405, 406, 408, 415, 431, 448], "ζ = 1/4*": [26, 26, 44, 70, 74, 91, 97, 104, 105, 107, 112, 112, 114, 122, 129, 133, 136, 141, 142, 151, 151, 153, 153, 156, 166, 166, 167, 169, 175, 175, 180, 182, 182, 189, 194, 198, 200, 201, 201, 205, 207, 208, 209, 216, 223, 235, 236, 241, 243, 245, 246, 248, 250, 251, 257, 266, 271, 274, 275, 282, 291, 293, 304, 311, 329, 330, 343, 347, 383, 383, 384, 384, 405, 406, 409, 413, 434, 446], "ζ = 1/2": [50, 50, 52, 52, 85, 85, 96, 96, 107, 107, 113, 113, 118, 118, 121, 121, 139, 139, 146, 146, 153, 153, 153, 153, 167, 167, 167, 167, 175, 175, 181, 181, 191, 191, 195, 195, 203, 203, 204, 204, 208, 208, 209, 209, 230, 230, 240, 240, 245, 245, 246, 246, 249, 249, 261, 261, 272, 272, 279, 279, 294, 294, 307, 307, 328, 328, 346, 346, 383, 383, 384, 384, 405, 405, 411, 411, 440, 440]}, "(0, 0, ζ)": {"ζ = 0": [0, 0, 0, 86, 88, 89, 92, 95, 103, 106, 108, 110, 124, 125, 132, 134, 135, 144, 149, 151, 151, 154, 161, 161, 164, 166, 167, 170, 171, 175, 178, 178, 179, 181, 182, 194, 198, 201, 204, 205, 206, 208, 209, 220, 227, 231, 232, 236, 236, 245, 246, 247, 248, 254, 257, 270, 271, 271, 283, 289, 292, 293, 303, 310, 328, 332, 341, 348, 383, 383, 385, 405, 406, 408, 415, 417, 417, 448], "ζ = 1/4*": [80, 81, 101, 102, 112, 112, 113, 117, 125, 129, 131, 131, 137, 143, 145, 150, 151, 152, 159, 166, 167, 169, 169, 172, 178, 180, 180, 181, 185, 187, 195, 197, 198, 199, 203, 204, 204, 208, 211, 215, 219, 220, 221, 224, 226, 229, 232, 235, 241, 243, 244, 244, 248, 262, 264, 269, 271, 272, 275, 283, 284, 292, 294, 294, 321, 322, 330, 332, 388, 389, 391, 392, 397, 401, 403, 405, 413, 419], "ζ = 1/2": [107, 111, 113, 119, 119, 122, 129, 132, 137, 139, 141, 144, 147, 152, 153, 158, 165, 166, 166, 169, 172, 178, 178, 178, 178, 186, 188, 189, 192, 194, 197, 205, 208, 208, 210, 213, 215, 218, 222, 223, 224, 225, 227, 232, 234, 236, 241, 243, 247, 248, 249, 251, 254, 254, 258, 259, 270, 276, 278, 282, 296, 298, 301, 303, 328, 329, 334, 337, 375, 376, 384, 386, 388, 391, 392, 394, 401, 403]}}, "density_of_states": {"bin_width_cm-1": 25, "percent_of_modes": [0, 0, 1, 3, 8, 9, 12, 12, 11, 11, 9, 5, 3, 4, 0, 7, 5, 1]}, "mean_frequency_cm-1": 227, "mean_frequency_by_element_cm-1": {"Ca": 179, "Al": 286, "P": 247}, "debye_temperature_of_the_mean_frequency_K": 435, "widest_gap_cm-1": 27, "branch_groups": [{"branches": 68, "range_cm-1": [0, 348], "kinetic_energy_percent": {"P": 46, "Ca": 44, "Al": 10}}, {"branches": 10, "range_cm-1": [375, 448], "kinetic_energy_percent": {"Al": 49, "P": 48}}], "zero_point_energy_meV_per_atom": 42.2, "vibrational_free_energy_meV_per_atom": {"50 K": 42, "100 K": 40, "200 K": 27, "298 K": 5, "600 K": -105, "1000 K": -310}, "vibrational_entropy_J_per_K_mol_atoms": {"50 K": 1.3, "100 K": 6.5, "200 K": 17.7, "298 K": 26.2, "600 K": 42.6, "1000 K": 55.1}, "isochoric_heat_capacity_J_per_K_mol_atoms": {"50 K": 3.7, "100 K": 11.9, "200 K": 19.8, "298 K": 22.3, "600 K": 24.3, "1000 K": 24.7}, "isochoric_specific_heat_at_298_K_J_per_g_K": 0.66, "mean_on_site_force_constant_N_per_m": {"Ca": 84, "Al": 148, "P": 125}, "rms_displacement_along_one_axis_at_298_K_Å": {"Ca": 0.093, "Al": 0.086, "P": 0.085}, "rms_displacement_along_one_axis_at_0_K_Å": {"Ca": 0.051, "Al": 0.052, "P": 0.051}, "rms_displacement_by_axis_at_298_K_Å": {"Ca": {"a": 0.09, "b": 0.093, "c": 0.096}, "Al": {"a": 0.088, "b": 0.089, "c": 0.081}, "P": {"a": 0.083, "b": 0.084, "c": 0.086}}}, "structure": {"cell": {"a": 11.111, "b": 12.765, "c": 4.026}, "sites": [["Ca", "2a", 0, 0, 0], ["Ca", "4g", 0.0891, 0.2536, 0], ["Ca", "4g", 0.1782, 0.5101, 0], ["Al", "4h", 0.1707, 0.7115, 0.5], ["P", "4g", 0.1592, 0.8134, 0], ["P", "4h", 0.0139, 0.4121, 0.5], ["P", "4h", 0.1594, 0.1008, 0.5]], "relaxed_in": "r²SCAN", "starting_structure": "a calculated one from the Alexandria database"}, "ground_state": {"method": "r²SCAN", "program": "dft", "energy_above_hull_meV_per_atom": 12, "magnetic_order": "none"}, "notes_on_the_results": {"notes": ["The optical frequencies at Γ are without the shift of the longitudinal modes, which takes none above the highest.", "The zone's boundary is listed only where a wave doubles the cell. The softest mode there has 47% of its kinetic energy on Ca, 41% on P and 12% on Al, and moves the atoms mostly along c.", "The remaining notes are on the crystal's structure and ground state.", "At its size, the gap in r²SCAN is typically 20 to 40% too narrow, by our tests, and can be under half the real one."]}, "run_times": {"this_property": ["r²SCAN single point, 113 runs: from 15 s (26 atoms, 96 k-points) to 1.7 min (52 atoms, 48 k-points) on 16 vCPUs (AMD EPYC), summing to 1.9 h.", "r²SCAN DFPT permittivity and Born charges with their ground state (26 atoms, 48 k-points, 144-point k-mesh for the density and further k-points of its own for the field's response): 3.6 min on 16 vCPUs (AMD EPYC).", "phonopy, phonon spectrum and thermal properties from given force constants (26 atoms): 8 s on 4 vCPUs (Intel Xeon).", "phonopy, phonon density of states from given force constants (26 atoms): 2 s on 4 vCPUs (Intel Xeon).", "phonopy, phonon dispersion from given force constants (26 atoms): 2 s on 4 vCPUs (Intel Xeon).", "Together these used 32 vCPU-hours."]}}